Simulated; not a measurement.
{"formula": "SrCd3O4", "space_group": "Cmmm", "property": "spin–orbit splittings at the band edges", "method": {"name": "r²SCAN with spin–orbit coupling", "program": "dft", "known_error": "In our tests on 11 semiconductors with no atom heavier than tellurium, r²SCAN's split-off energies were typically 5% under the measured ones (in Carrier and Wei, arXiv:cond-mat/0403409), while its gaps are usually too narrow, and its spin splittings have had only one test against measurement (Sakano et al., arXiv:1205.3005)."}, "notes": ["The bands, and so the gap, were made self-consistent with spin–orbit coupling, with no atom moved.", "The crystal has an inversion, which with time reversal keeps every level twofold, so no band's spins are split.", "Coordinates of k are in the reciprocal axes of the conventional cell.", "The remaining notes are on the crystal's structure and ground state.", "The gap of an oxide of Zn, Cd, In or tetravalent Sn in r²SCAN is often half the real one."], "structure": {"cell": {"a": 6.768, "b": 9.601, "c": 3.43}, "sites": [["Sr", "2a", 0, 0, 0], ["Cd", "2b", 0.5, 0, 0], ["Cd", "4f", 0.25, 0.25, 0.5], ["O", "4h", 0.2612, 0, 0.5], ["O", "4i", 0, 0.2567, 0]], "relaxed_in": "r²SCAN", "starting_structure": "a calculated one, made by putting other elements into a structure from the Materials Project or the Crystallography Open Database and relaxing it with the learned potential PET-OMat"}, "values": {"r²SCAN_gap_without_the_coupling_eV": 0.66, "r²SCAN_gap_with_the_coupling_eV": 0.66, "valence_top_at": "zone-boundary point k = (0, 1, 0.5)", "conduction_bottom_at": "Γ", "valence_spin_splitting_meV": 0, "valence_spin_splitting_coefficient_α_eV_Å": 0, "conduction_spin_splitting_meV": 0, "conduction_spin_splitting_coefficient_α_eV_Å": 0}, "ground_state": {"method": "r²SCAN", "program": "dft", "energy_above_hull_meV_per_atom": 22, "magnetic_order": "none"}, "notes_on_the_results": {"notes": ["Without the coupling, neither edge is a threefold level that lies clear of the other bands, so no split-off energy is given."]}, "run_times": {"this_property": ["r²SCAN+SOC single point with band energies (8 atoms, 120 k-points, with a search for the band edges over many further k-points): 22 s on 16 vCPUs (Intel Xeon)."]}}